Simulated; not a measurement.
{"formula": "Mn2Mo3O8", "space_group": "P6_3mc", "property": "the paramagnet's gap, local moments and mass enhancement, from its d electrons' repulsion", "method": {"name": "DFT+DMFT, starting from the crystal as relaxed in r²SCAN+U (U = 1.7 eV on Mn and 2.7 eV on Mo)", "program": "w2dynamics 1.1.5; Quantum ESPRESSO 7.5; TRIQS 4.0.2", "settings": {"double_counting": "following", "bands": "pbesol", "kelvin": 600, "anion_u": true}, "run_in": "PBEsol+DMFT at 600 K", "by_quantity": ["band gap: PBEsol+DMFT at 600 K, paramagnetic"], "in_general": "Dynamical mean-field theory solves open d shells' density–density repulsion by quantum Monte Carlo, without magnetic order, spin–orbit coupling or correlations between atoms. It starts from DFT, with a fixed U lowering anions' p levels. U is from linear response (±0.5 eV), and J 70% of the atom's. Gaps are mostly within 1 eV of measurement (Fe₂O₃'s is nearly doubled), γ within about threefold. Some Mott insulators stay metallic. This calculation starts from PBEsol's bands. In our tests its gaps on r²SCAN's and PBEsol's bands differed by up to about 0.8 eV, either way. On r²SCAN's its γ was lower in 9 of 10 metals, typically by 15%, and so further below measurement in 8. On r²SCAN's bands over a third of the high-spin oxides of Mn, Fe and Co didn't settle, and so got no values. On PBEsol's, the fluoride MnF₂'s gap is 2 to 4 eV too narrow. Quantum ESPRESSO gives the bands and U. TRIQS gives the orbitals and lattice sums, and w2dynamics the Monte Carlo, which TRIQS repeats. Our own scripts run the loop, fit the self-energy, and derive gaps, masses and γ.", "caveats": ["A broad band may give none, though it holds many states. The gap is found from a self-energy that is continued from imaginary frequencies, so gaps that differ by under about 0.4 eV may differ only by noise.", "Hund's coupling, the double counting and the use of a U on anions were chosen here to suit measured gaps, masses and heat capacities, perhaps including this crystal's."]}, "values": {"paramagnet's_state_by_DMFT_(insulator_semimetal_bad_metal_damped_metal_or_Fermi_liquid)": "insulator", "paramagnet's_gap_by_DMFT_in_eV": 1.3, "magnetic_ions'_share_of_the_states_at_the_poorer_edge_of_the_gap_by_DMFT_taken_as_0_if_there_is_no_gap_or_a_wide_band_sets_it_in_%": 1, "mass_enhancement_by_DMFT": null, "electronic_heat_capacity_coefficient_γ_by_DMFT_per_formula_unit_in_mJ/(mol_K²)": null, "paramagnet's_largest_lasting_local_moment_along_one_axis_by_DMFT_in_μB": 4.8, "largest_instantaneous_local_moment_along_one_axis_by_DMFT_in_μB": 4.83}, "structure": {"cell": {"a": 5.799, "c": 10.303}, "sites": [["Mn", "2b", "1/3", "2/3", 0], ["Mn", "2b", "1/3", "2/3", 0.4381], ["Mo", "6c", 0.1453, 0.8547, 0.7021], ["O", "2a", 0, 0, 0.0637], ["O", "2b", "1/3", "2/3", 0.8031], ["O", "6c", 0.1644, 0.8356, 0.3159], ["O", "6c", 0.4876, 0.5124, 0.5929]], "relaxed_in": "r²SCAN+U (U = 1.7 eV on Mn and 2.7 eV on Mo)", "starting_structure": "a measured one from the Crystallography Open Database"}, "notes_on_the_results": {"notes": ["DFT+DMFT of the paramagnet at 600 K, by w2dynamics and TRIQS on Quantum ESPRESSO's PBEsol bands without spin. The p levels are lowered by a fixed U, from linear response in other compounds: 8 eV on O. The d shells have U from linear response and J at 70% of the free atom's: 6.8 and 0.76 eV for Mn1; 6.7 and 0.76 eV for Mn2; 3.8 and 0.53 eV for Mo.", "The paramagnet is an insulator, with a gap of 1.3 eV, where the bands have none. In their nearest 0.5 eV, the main bodies of states are 2% Mn1 d, 2% Mn2 d and 75% Mo d on the filled side and 0% Mn1 d, 1% Mn2 d and 76% Mo d on the empty one.", "Mn1's d shell holds 5.12 electrons with its share of the bonds (5.26 in the bands), and that number fluctuates by ±0.40. Electrons in each orbital, lowest level first (x lies along a, and z at right angles to a and b): e 1.01 × 2; t₂ (dz²) 1.03; t₂ 1.03 × 2.", "Mn1's moment is 4.83 μB at any instant, as a root mean square along one axis, and 4.81 μB of that lasts rather than being screened. Its d states peak at about −2.4 and +4.6 eV from the middle of the gap.", "Mn2's d shell holds 5.12 electrons with its share of the bonds (5.33 in the bands), and that number fluctuates by ±0.40. Electrons in each orbital, lowest level first (x lies along a, and z at right angles to a and b): t₂g (dz²) 1.01; t₂g 1.01 × 2; eg 1.05 × 2.", "Mn2's moment is 4.83 μB at any instant, as a root mean square along one axis, and 4.81 μB of that lasts rather than being screened. Its d states peak at about −3.1, −1.9 and +4.6 eV from the middle of the gap.", "Mo's d shell holds 3.65 electrons with its share of the bonds (3.87 in the bands), and that number fluctuates by ±1.09. Electrons in each orbital, lowest level first: t₂g 1.15; t₂g 1.03; t₂g 0.56; eg 0.43; eg 0.48.", "Mo's moment is 1.56 μB at any instant, as a root mean square along one axis, and 0.04 μB of that lasts rather than being screened. Its d states peak at about −6.3, −0.8, +1.1, +2.4 and +4.4 eV from the middle of the gap. Peaks that lie over 1 eV away are rough, and may merge. A broad band may give none, though it holds many states. The gap is found from a self-energy that is continued from imaginary frequencies, so gaps that differ by under about 0.4 eV may differ only by noise."]}, "run_times": {"this_calculation": ["Quantum ESPRESSO, DFPT@PBEsol linear-response Hubbard U with its ground state (26 atoms, 3 perturbed atoms, coarse k- and q-meshes): 2.0 h on 16 vCPUs (AMD EPYC)."]}}